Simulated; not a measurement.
{"formula": "BaAuZn2Sn", "space_group": "I4mm", "property": "Bader charges", "method": {"name": "r²SCAN, with Bader's analysis of the density", "program": "our DFT code", "known_error": "In our tests on over 100 crystals, our DFT code's and VASP's mean charges of an element differed by 0.01 e in the median, and by about 0.3 e at most, in perchlorates, where our DFT code's match a calculation with all the electrons."}, "notes": ["A Bader charge is not an oxidation state: in a salt it's usually smaller, and in an alloy it also counts how the atoms share the space.", "Our own script averages the atoms' charges, and gives any maximum of the density on a bond between two like atoms of a non-metal or metalloid to those atoms.", "Electrons between the atoms, as in an electride, count as an atom's unless the density has a maximum there.", "The values leave out spin–orbit coupling."], "structure": {"cell": {"a": 4.633, "c": 11.234}, "sites": [["Ba", "2a", 0, 0, 0], ["Au", "2a", 0, 0, 0.3713], ["Zn", "4b", 0, 0.5, 0.257], ["Sn", "2a", 0, 0, 0.6242]], "relaxed_in": "r²SCAN", "starting_structure": "a calculated one from the Open Quantum Materials Database"}, "values": {"mean_charges_e": {"Ba": 1.29, "Au": -1.04, "Zn": 0.13, "Sn": -0.5}, "mean_basin_volumes_Å3": {"Ba": 26.7, "Au": 28.6, "Zn": 17.8, "Sn": 29.6}}, "ground_state": {"method": "r²SCAN", "program": "our DFT code", "energy_above_hull_meV_per_atom": 29, "magnetic_order": "none"}, "run_times": {"this_property": ["Our DFT code, r²SCAN single point with Bader charges (5 atoms, 864 k-points): 25 s on 4 vCPUs (AMD EPYC)."]}}